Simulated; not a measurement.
{"formula": "Cu2Mg(PO4)2", "space_group": "C2", "property": "relaxed structure and formation energy", "method": {"name": "r²SCAN+U (U = 3 eV on Cu)", "program": "dft", "known_error": "On oxides, oxysalts and halides of mono- and divalent Cu in our tests, each left out of the fit of its elements' energies, it missed measured formation enthalpies by 0.02 eV per atom on average. Its competing phases and elements may have used any of our builds. Put on one zero, their energies agreed within 0.13 meV per atom in nine of ten, but about one magnetic run in fifty ended in another state."}, "notes": ["The hull is built from a list of measured and predicted phases of these elements, in the same method. Most of those were relaxed by a learned potential and then loosely by DFT, which in a few left the potential's cell as it was.", "The energies of the metals with a U, and of O₂, F₂ and Cl₂, each have a shift that is fitted to measured formation enthalpies.", "A label such as Cu1 counts that element's sites, in the structure's order.", "The formation energy is relative to Cu's fitted energy, hcp Mg, black P (measured enthalpies usually start from red P or else from white P, which lies higher) and O₂'s fitted energy.", "Its gap is called direct or indirect in the zone of the magnetic cell, which is twice as large as the crystal's primitive cell and folds its bands.", "In our tests on ten oxides and oxychlorides of divalent Cu, the gap in r²SCAN with a U missed measured ones by 0.4 eV on average, and was from 1.0 too narrow to 0.4 too wide.", "r²SCAN+U can choose the wrong magnetic order, or give one to a crystal that really has none."], "caution": "Some of these results are doubtful; see the notes after them.", "values": {"formation_energy_eV_per_atom": -2.092, "energy_above_hull_meV_per_atom": 71, "band_gap_eV": 2.13, "gap_is_direct": true, "least_direct_gap_eV": 2.13, "density_g_per_cm3": 3.98, "volume_Å3_per_atom": 10.94, "magnetic_order": "antiferromagnetic", "kind_of_order_is_decided_in_this_method": true, "net_moment_μB_per_formula_unit": 0.0, "dimensions_of_bonding": 3, "is_polar": true, "nearest_neighbours_Å": {"P–O": 1.52, "Cu–O": 1.87, "Mg–O": 2.03}, "neighbours": {"Cu1": "4 O (2 at 1.87 and 2 at 2.00 Å) [CuO₄ square]", "Cu2": "6 O (2 at 1.95, 2 at 2.05 and 2 at 2.54 Å)", "Mg": "6 O (2 at 2.03, 2 at 2.16 and 2 at 2.31 Å)", "P1 and P2": "4 O at 1.52 to 1.55 Å", "O1": "1 P at 1.52 Å and 2 Cu at 1.87 and 2.54 Å", "O2 and O3": "1 P at 1.54 to 1.55 Å, 1 Cu at 1.95 to 2.00 Å and 1 Mg at 2.16 to 2.31 Å", "O4": "1 P at 1.55 Å, 1 Mg at 2.03 Å and 1 Cu at 2.05 Å"}, "shortest_distances_of_other_pairs_Å": {"Cu–Mg": 3.11, "Cu–Cu": 3.74}, "lowest_mixture_of_other_formulas": [{"formula": "Cu3(PO4)2", "space_group": "P-1", "share_of_atoms": 0.667, "formation_energy_eV_per_atom": -1.772, "structure_is_from": "the Materials Project"}, {"formula": "Mg3(PO4)2", "space_group": "P2_1/c", "share_of_atoms": 0.333, "formation_energy_eV_per_atom": -2.946, "structure_is_from": "the Materials Project"}], "energy_above_that_mixture_meV_per_atom": 71}, "structure": {"cell": {"a": 5.518, "b": 9.483, "c": 6.061, "beta": 116.25}, "sites": [["Cu", "2a", 0, 0, 0], ["Cu", "2b", 0, 0.2313, 0.5], ["Mg", "2a", 0, 0.3482, 0], ["P", "2a", 0, 0.6399, 0], ["P", "2b", 0, 0.895, 0.5], ["O", "4c", 0.0433, 0.9947, 0.3233], ["O", "4c", 0.1029, 0.5377, 0.8621], ["O", "4c", 0.2337, 0.7415, 0.1571], ["O", "4c", 0.2491, 0.8002, 0.6459]], "relaxed_in": "r²SCAN+U (U = 3 eV on Cu)", "before_relaxation": {"source": "a calculated one from the Materials Project", "space_group": "C2", "cell": {"a": 5.556, "b": 9.719, "c": 6.12, "beta": 116.24}, "sites": [["Cu", "2a", 0, 0, 0], ["Cu", "2b", 0, 0.2335, 0.5], ["Mg", "2a", 0, 0.3477, 0], ["P", "2a", 0, 0.6376, 0], ["P", "2b", 0, 0.8935, 0.5], ["O", "4c", 0.0456, 0.9911, 0.3242], ["O", "4c", 0.1017, 0.5363, 0.8611], ["O", "4c", 0.2346, 0.7378, 0.1558], ["O", "4c", 0.2491, 0.7999, 0.6473]]}}, "notes_on_the_results": {"notes": ["DFT reaches this structure both by itself and after a learned potential has taken the relaxation's first steps. No distortion of lower symmetry was looked for, except any that an order of spins or orbitals brings, so the crystal may be unstable against one.", "Through its 4 O, Cu1 shares corners with 2 Cu (Cu–O–Cu 115°), 2 Mg and 4 P. Through its 6 O, Cu2 shares edges with 2 Mg and 1 P, and corners with 2 Cu (Cu–O–Cu 115°) and 4 P. Through its 6 O, Mg shares edges with 2 Cu and 1 P, and corners with 2 Cu and 4 P. Through its 4 O, P1 shares an edge with 1 Mg, and corners with 4 Cu and 2 Mg. Through its 4 O, P2 shares an edge with 1 Cu, and corners with 4 Cu and 2 Mg.", "Another structure of this formula, one from the Materials Project in space group P1, lies 71 meV per atom below the crystal. That structure has a formation energy of −2.163 eV per atom and 10.9 Å³ per atom, and is listed with 13 atoms in its primitive cell. On its own mesh of k-points, that structure's gap is 2.0 eV in r²SCAN+U (a full calculation may find another magnetic order, and a gap that differs by about 1 eV).", "Occupations of the d shells' natural orbitals, out of 1 for each spin, with U = 3 eV on Cu: Cu1, majority 1.00 × 3, 0.99, 0.98 and minority 1.00 × 3, 0.98, 0.30; Cu2, majority 1.00 × 3, 0.99 × 2 and minority 1.00 × 3, 0.99, 0.26.", "The electrons with a U may settle in several states, and this is the lowest that a search found in this cell."]}, "run_times": {"relaxation_and_ground_state": ["The learned potential PET-MAD, first guess at the structure, which DFT may not use (13 atoms): 19 s on 4 vCPUs (AMD EPYC).", "r²SCAN+U single point, 12 runs: from 7 s (13 atoms, 64 k-points, light settings) to 21 s (26 atoms, 32 k-points, spin-polarised, light settings) on 4 vCPUs (AMD EPYC), summing to 3.2 min.", "r²SCAN+U single point, 8 runs (spin-polarised): from 9 s (26 atoms, 32 k-points, light settings) to 1.8 min (26 atoms, 147 k-points) on 16 vCPUs, summing to 3.5 min.", "r²SCAN+U search for the lowest filling of the orbitals, 3 runs (spin-polarised, light settings): from 32 s (26 atoms, 12 k-points) to 64 s (13 atoms, 3×3×3 k-mesh) on 4 vCPUs (AMD EPYC), summing to 2.7 min.", "r²SCAN+U relaxation, 2 runs (13 atoms, spin-polarised): 11 s (48 k-points, 7 steps) and 13 s (64 k-points, 8 steps) on 16 vCPUs (AMD EPYC).", "r²SCAN+U single point with band energies, 2 runs (26 atoms, 147 k-points, spin-polarised): 62 s (bands at 123 k-points) and 82 s (bands at 14 k-points) on 16 vCPUs.", "Together these used 2.1 vCPU-hours."]}}